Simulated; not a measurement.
{"title": "On amorphous HfF₄, one Hf atom takes 3 Cl in exchange for the surface's halide", "sort": "ligand exchange", "process": "A model of a step in thermal atomic layer etching. Materials and reagents are varied systematically, so this pair needn't be a known or workable etch.", "surface": "amorphous HfF₄. The reacting atom is one of the top Hf atoms, chosen for its low coordination. It starts with 6 F as neighbours, of which 2 F are terminal.", "notation": "Each energy is that of its equation's right side less the left, so it's negative where energy is released. What isn't in square brackets is a gas.", "series": [{"series": "On fluorides and fluorinated surfaces, a metal atom takes 3 Cl in exchange for the surface's halide", "what_changes": "the surface", "here": "amorphous HfF₄"}, {"series": "On surfaces of HfF₄, a metal atom takes 3 Cl in exchange for the surface's halide", "what_changes": "the face or the site", "here": "amorphous HfF₄"}, {"series": "On amorphous HfF₄, one Hf atom takes 3 of an anionic ligand in exchange for the surface's halide", "what_changes": "the ligand", "here": "Cl"}, {"series": "On amorphous HfF₄, one Hf atom takes one Cl after another", "what_changes": "their number", "here": 3}], "method": {"slab": "The slab is the lowest of 16 melts that were quenched within about 25 ps by the learned potential PET-MAD with D3(BJ). Both its sides were relaxed in r²SCAN+rVV10 before its lowest atoms were held. For this record DFT relaxed all but the 41 held atoms of the slab's 105 (Hf₂₁F₈₄), in a periodic cell of 11.80 by 11.80 Å at 90° (1.39 nm²) that is 30 Å high.", "dft": "Plane-wave PAW DFT in our DFT code, with a cutoff of 570 eV (around which the plane waves fade out), the Γ point alone, Gaussian smearing of 0.02 eV and a dipole correction. Each gas is one molecule in a box, at the same cutoff. Structures were converged on r²SCAN+rVV10's own forces, to 0.03 eV/Å unless a doubt says otherwise, by our optimiser, in which a learned potential only chooses the next point. Each energy is then a single point with a search for lower electronic states, magnetic ones included. The values in HSE06-D3(BJ), rev-vdW-DF2, RPBE and ωB97M-V are such single points on r²SCAN+rVV10's structures, and not those methods' own minima or saddles. RPBE has no dispersion term, so can put a state that dispersion binds, as it does a large adsorbed molecule, far too high.", "search": "Each changed surface was searched with the potential PET-MAD-S 1.6, learned from r²SCAN without spin, with D3(BJ) added, in 432 to 480 relaxations from random starts, short hot dynamics, ligands placed anew and hops of anions. Only forms in which every ligand is whole and bonded to the reacting atom, and no other metal atom has moved by over 1.6 Å, were counted. Those counts include a deeper search, from new starts and with more moves of anions, for the surface with 2 Cl on its Hf atom and 2 F fewer, the surface with 3 Cl on its Hf atom and 3 F fewer and the surface without its Hf atom and 4 F. Molecules' shapes and spins were searched with the learned potential OrbMol-v2. DFT relaxed the lowest one or few of each, and its own lowest is given. A lower form may exist."}, "known_errors": ["This sort missed our check against the temperatures at which chlorosilanes and TiCl₄ begin to etch fluoride powders, which tests only an order. Over 17 cases, the energy of an atom's whole removal from one flat face in r²SCAN+rVV10 put 28 of 38 like pairs (74%) in the measured order, where the mark was 75% and chance gives 50%. Those cases rest on seven slabs, and no other ligand or sort of surface was tested.", "A search with twice the effort and another seed led DFT to a form of one of the changed surfaces over 0.1 eV lower in 11 of 46 repeated cases (by up to 1.33 eV). Those repeats were made without any deeper search. On halides, slabs with 1.5 to 2.1 times the atoms changed 12 cases' energies by 0.076 eV on average (2.1% of their mean size), and by at most 0.22. VASP, on the same structures and where it found the same total moments, changed 26 cases' energies by 0.035 eV on average (1.3% of their mean size), and by at most 0.18. A finer k-mesh changed 24 cases' energies by 0.007 eV on average (0.2% of their mean size), and by at most 0.08.", "With two or more ligands on the atom, one search alone can miss a far lower form. ", "Molecules and crystals passed our check of the changes between like cases, against measured or tabulated enthalpies, which include the vibrations that these energies lack. r²SCAN+rVV10's mean errors, with their shares of the enthalpies' mean size, were 0.17 eV (5%) for 19 sublimations of halides, 0.10 eV (9%) for 13 gaseous dimers and adducts, 0.31 eV (33%) for 9 gas reactions that each exchange two to four F for Cl (half of it from InF₃ alone) and 0.33 eV (35%) for 4 reactions that form gaseous acetylacetonates. In the first two groups its values mostly lie above the enthalpies. On r²SCAN+rVV10's structures the four shares were 4, 8, 50 and 52% in HSE06-D3(BJ); 11, 10, 39 and 46% in rev-vdW-DF2; 43, 42, 41 and 53% in RPBE; 4, 5, 35 and 24% in ωB97M-V.", "Energies are electronic ones, extrapolated to no smearing, with no zero-point, thermal or entropy terms and no spin–orbit coupling. They hold for this slab and coverage, and the slab's size wasn't varied for this case.", "These are differences between minima. No barrier was calculated, nor any decomposition of the ligands, and each gas is the one written molecule, though some would condense or form larger ones."], "doubts": ["An amorphous surface has many unlike sites, and this is one site of one small model."], "values": [{"quantity": "energy to take up the last ligand from its acid", "definition": "[the surface with 2 Cl on its Hf atom and 2 F fewer] + HCl → [the surface with 3 Cl on its Hf atom and 3 F fewer] + HF", "eV": {"r²SCAN+rVV10": 0.43, "HSE06-D3(BJ)": 0.31, "rev-vdW-DF2": 0.41, "RPBE": 0.53, "ωB97M-V": 0.43}, "agreement": "The 4 methods with dispersion agree on the sign, and span 0.12 eV, or 28% of r²SCAN+rVV10's value. RPBE, without dispersion, has the same sign as r²SCAN+rVV10."}, {"quantity": "energy for the atom to leave with its ligands", "definition": "[the surface with 3 Cl on its Hf atom and 3 F fewer] → [the surface without its Hf atom and 4 F] + HfFCl₃", "eV": {"r²SCAN+rVV10": 2.69, "HSE06-D3(BJ)": 2.54, "rev-vdW-DF2": 1.97, "RPBE": 0.1, "ωB97M-V": 2.78}, "agreement": "The 4 methods with dispersion agree on the sign, and span 0.81 eV, or 30% of r²SCAN+rVV10's value. RPBE, without dispersion, has the same sign as r²SCAN+rVV10."}, {"quantity": "energy for the atom to leave as its plain halide", "definition": "[the starting surface] → [the surface without its Hf atom and 4 F] + HfF₄", "eV": {"r²SCAN+rVV10": 3.0, "HSE06-D3(BJ)": 2.72, "rev-vdW-DF2": 2.23, "ωB97M-V": 3.05}}, {"quantity": "energy of the whole removal from this site", "definition": "[the starting surface] + 3 HCl → [the surface without its Hf atom and 4 F] + HfFCl₃ + 3 HF", "eV": {"r²SCAN+rVV10": 3.56, "HSE06-D3(BJ)": 3.1, "rev-vdW-DF2": 2.86, "RPBE": 1.37, "ωB97M-V": 3.61}, "agreement": "The 4 methods with dispersion agree on the sign, and span 0.75 eV, or 21% of r²SCAN+rVV10's value. RPBE, without dispersion, has the same sign as r²SCAN+rVV10."}, {"quantity": "energy to take up the last ligand from another reagent", "definition": "[the surface with 2 Cl on its Hf atom and 2 F fewer] + SiCl₄ → [the surface with 3 Cl on its Hf atom and 3 F fewer] + SiFCl₃", "eV": {"r²SCAN+rVV10": -0.11, "HSE06-D3(BJ)": -0.12, "rev-vdW-DF2": -0.07, "RPBE": 0.07, "ωB97M-V": -0.1}, "agreement": "The 4 methods with dispersion agree on the sign, and span 0.05 eV, or 45% of r²SCAN+rVV10's value. RPBE, without dispersion, has the opposite sign to r²SCAN+rVV10."}, {"quantity": "energy of the whole removal from this site by that reagent", "definition": "[the starting surface] + 3 SiCl₄ → [the surface without its Hf atom and 4 F] + HfFCl₃ + 3 SiFCl₃", "eV": {"r²SCAN+rVV10": 1.93, "HSE06-D3(BJ)": 1.79, "rev-vdW-DF2": 1.42, "RPBE": -0.01, "ωB97M-V": 2.05}, "agreement": "The 4 methods with dispersion agree on the sign, and span 0.63 eV, or 33% of r²SCAN+rVV10's value."}], "notes": ["In the search for the surface with 3 Cl on its Hf atom and 3 F fewer, the learned potential met a form 0.19 eV below its own lowest, in which a ligand was no longer bonded to the reacting atom, and which DFT didn't calculate. That form was passed over, so the state may be metastable."], "states": {"about": "All of these are r²SCAN+rVV10's, unless a key names another method. An atom's number is its place in the cell, and a bonded neighbour is any atom within about 1.3 times the sum of the covalent radii. A slab's gap and edges are those of the whole thin slab at its k-points, surface states and underside included, so they aren't the material's own. Where a molecule has no bound empty level, its LUMO is a state of its box. The dipole is the whole cell's, and is positive where its positive end is on top. Numbers differ from state to state. Positions are those of the reacting atom, its ligands and their bonded neighbours, or of the atoms around a vacancy, with the vacuum along +z.", "each": [{"state": "the starting surface", "formula": "Hf₂₁F₈₄", "bonded_neighbours_Å": {"Hf101": "F58 1.88, F29 1.88, F81 2.06, F43 2.08, F40 2.08, F64 2.14"}, "bonds_that_tie_it_to_the_surface_Å": {"Hf101": [2.06, 2.08, 2.08, 2.14]}, "bader_charges_e": {"Hf101": 2.89}, "gap_eV": {"r²SCAN+rVV10": 6.51, "HSE06-D3(BJ)": 8.09}, "band_edges_from_the_vacuum_eV": {"r²SCAN+rVV10": {"highest_filled": -10.42, "lowest_empty": -3.9}, "HSE06-D3(BJ)": {"highest_filled": -11.54, "lowest_empty": -3.45}}, "dipole_e_Å": 0.31, "positions_Å": "F29 11.54 6.23 16.30; F40 10.16 8.56 15.70; F43 10.86 7.35 13.63; F58 8.60 5.91 16.45; F64 8.46 6.97 13.86; F81 10.44 4.86 14.20; Hf101 9.96 6.53 15.32"}, {"state": "the surface with 2 Cl on its Hf atom and 2 F fewer", "formula": "Hf₂₁Cl₂F₈₂", "other_starts_relaxed_by_dft_lie_higher_by_eV": [0.0, 0.19, 0.19], "bonded_neighbours_Å": {"Hf99": "F29 2.05, F43 2.07, F40 2.08, F63 2.14, Cl105 2.31, Cl104 2.32"}, "bonds_that_tie_it_to_the_surface_Å": {"Hf99": [2.05, 2.07, 2.08, 2.14]}, "ligands'_bonds_to_metal_atoms_Å": ["Cl: Cl104–Hf99 2.32", "Cl: Cl105–Hf99 2.31"], "rise_from_its_starting_place_Å": 0.02, "bader_charges_e": {"Hf99": 2.71, "Cl104": -0.6, "Cl105": -0.59, "sum over the ligands": -1.18}, "gap_eV": {"r²SCAN+rVV10": 4.95, "HSE06-D3(BJ)": 6.04}, "dipole_e_Å": 0.33}, {"state": "the surface with 3 Cl on its Hf atom and 3 F fewer", "formula": "Hf₂₁Cl₃F₈₁", "other_starts_relaxed_by_dft_lie_higher_by_eV": [0.3, 0.36, 0.45], "bonded_neighbours_Å": {"Hf98": "F29 2.04, F40 2.10, F62 2.13, Cl103 2.31, Cl105 2.33, Cl104 2.51"}, "bonds_that_tie_it_to_the_surface_Å": {"Hf98": [2.04, 2.1, 2.13]}, "ligands'_bonds_to_metal_atoms_Å": ["Cl: Cl103–Hf98 2.31", "Cl: Cl104–Hf87 2.60, Cl104–Hf98 2.51", "Cl: Cl105–Hf98 2.33"], "rise_from_its_starting_place_Å": 0.06, "bader_charges_e": {"Hf98": 2.65, "Cl103": -0.58, "Cl104": -0.65, "Cl105": -0.6, "sum over the ligands": -1.82}, "gap_eV": {"r²SCAN+rVV10": 4.99, "HSE06-D3(BJ)": 6.06}, "band_edges_from_the_vacuum_eV": {"r²SCAN+rVV10": {"highest_filled": -8.88, "lowest_empty": -3.89}, "HSE06-D3(BJ)": {"highest_filled": -9.51, "lowest_empty": -3.45}}, "dipole_e_Å": 0.33, "positions_Å": "F29 10.40 4.87 14.12; F40 10.92 7.49 13.89; F62 8.51 6.91 13.85; Hf87 11.48 10.13 14.91; Hf98 9.91 6.41 15.37; Cl103 8.28 5.39 16.65; Cl104 9.79 8.73 16.31; Cl105 11.87 5.96 16.54"}, {"state": "HCl", "formula": "HCl", "bonded_neighbours_Å": {"H1": "Cl2 1.28"}, "bader_charges_e": {"H1": 0.29, "Cl2": -0.29}}, {"state": "HF", "formula": "HF", "bonded_neighbours_Å": {"H1": "F2 0.92"}, "bader_charges_e": {"H1": 0.72, "F2": -0.72}}, {"state": "the surface without its Hf atom and 4 F", "formula": "Hf₂₀F₈₀", "other_starts_relaxed_by_dft_lie_higher_by_eV": [0.06, 0.06, 0.12, 0.28], "bonded_neighbours_Å": {"F39": "Hf86 2.06, Hf93 2.19", "F60": "Hf91 1.89", "Hf86": "F40 1.87, F39 2.06, F75 2.07, F38 2.09, F29 2.10, F41 2.11, F4 2.19", "Hf85": "F17 2.03, F23 2.03, F69 2.04, F49 2.05, F10 2.07, F77 2.08, F63 2.14", "Hf91": "F60 1.89, F30 1.95, F72 2.06, F28 2.10, F66 2.12, F59 2.15, F26 2.18", "F54": "Hf88 1.89", "F77": "Hf85 2.08, Hf99 2.17", "Hf88": "F34 1.89, F54 1.89, F79 2.11, F19 2.13, F64 2.19, F72 2.19, F8 2.30"}, "gap_eV": {"r²SCAN+rVV10": 6.17, "HSE06-D3(BJ)": 7.77}, "dipole_e_Å": 0.2, "positions_Å": "F39 10.83 -3.71 14.05; F54 17.35 -6.09 15.37; F60 8.37 -4.95 13.74; F77 12.93 -8.37 13.70; Hf85 11.38 -7.84 12.42; Hf86 11.46 -1.85 14.67; Hf88 15.67 -5.58 14.66; Hf91 7.07 -4.49 12.45"}, {"state": "HfFCl₃", "formula": "HfCl₃F", "bonded_neighbours_Å": {"Hf1": "F2 1.87, Cl5 2.31, Cl4 2.31, Cl3 2.31"}, "bader_charges_e": {"Hf1": 2.5, "F2": -0.67, "Cl3": -0.61, "Cl4": -0.61, "Cl5": -0.61}, "homo_lumo_gap_eV": {"r²SCAN+rVV10": 6.11, "HSE06-D3(BJ)": 7.06}, "positions_Å": "Hf1 7.57 7.34 7.49; F2 6.31 6.49 6.40; Cl3 7.07 9.59 7.59; Cl4 7.45 6.40 9.60; Cl5 9.67 7.01 6.59"}, {"state": "HfF₄", "formula": "HfF₄", "bonded_neighbours_Å": {"Hf1": "F5 1.89, F2 1.89, F4 1.89, F3 1.89"}, "bader_charges_e": {"Hf1": 2.78, "F5": -0.69}}, {"state": "SiCl₄", "formula": "SiCl₄", "bonded_neighbours_Å": {"Si1": "Cl3 2.02, Cl2 2.02, Cl5 2.02, Cl4 2.02"}, "bader_charges_e": {"Si1": 3.03, "Cl5": -0.76}}, {"state": "SiFCl₃", "formula": "SiCl₃F", "bonded_neighbours_Å": {"Si1": "F2 1.57, Cl3 2.01, Cl4 2.01, Cl5 2.01"}, "bader_charges_e": {"Si1": 3.14, "F2": -0.86, "Cl5": -0.76}}]}, "run_times": ["r²SCAN+rVV10 relaxation in our DFT code, with the learned potential PET-MAD choosing the steps, 19 runs (100 to 105 atoms): 50 to 259 s each on 16 vCPUs (AMD EPYC, Intel Xeon).", "r²SCAN+rVV10 single point in our DFT code, with a search for lower electronic states, 19 runs (100 to 105 atoms): 89 to 973 s each on 16 vCPUs (AMD EPYC, Intel Xeon).", "search for low forms with the learned potential PET-MAD and D3(BJ), 9 runs (100 to 105 atoms): 1,196 to 3,853 s each on 16 vCPUs (AMD EPYC, Intel Xeon).", "search for low forms with the learned potential PET-MAD and D3(BJ) (105 atoms): 1,984 s on 32 vCPUs (AMD EPYC).", "rev-vdW-DF2 single point in our DFT code, with a search for lower electronic states, 5 runs (100 to 105 atoms): 46 to 181 s each on 16 vCPUs (AMD EPYC, AMD EPYC 9755, Intel Xeon).", "RPBE single point in our DFT code, with a search for lower electronic states, 5 runs (100 to 105 atoms): 32 to 141 s each on 16 vCPUs (AMD EPYC, Intel Xeon).", "HSE06-D3(BJ) single point in our DFT code, with a search for lower electronic states (105 atoms): 20 s on one H200.", "ωB97M-V single point in our DFT code, with a search for lower electronic states (105 atoms): 47 s on one H200.", "HSE06-D3(BJ) single point in our DFT code, with a search for lower electronic states, 4 runs (100 to 105 atoms): 563 to 1,128 s each on 16 vCPUs (Intel Xeon).", "ωB97M-V single point in our DFT code, with a search for lower electronic states, 4 runs (100 to 105 atoms): 1,859 to 3,282 s each on 16 vCPUs (AMD EPYC, Intel Xeon).", "search for a molecule's low forms with the learned potential OrbMol-v2, 6 runs (2 to 5 atoms): 7 to 18 s each on 8 vCPUs (AMD EPYC, Intel Xeon).", "r²SCAN+rVV10 relaxation of a molecule in our DFT code, with the learned potential OrbMol-v2 choosing the steps, 6 runs (2 to 5 atoms): 12 to 21 s each on 16 vCPUs (AMD EPYC).", "r²SCAN+rVV10 single point of a molecule in our DFT code, with a search for lower electronic states, 6 runs (2 to 5 atoms): 31 to 57 s each on 8 vCPUs (AMD EPYC).", "rev-vdW-DF2 single point of a molecule in our DFT code, with a search for lower electronic states, 6 runs (2 to 5 atoms): 18 to 27 s each on 8 vCPUs (AMD EPYC).", "RPBE single point of a molecule in our DFT code, with a search for lower electronic states, 6 runs (2 to 5 atoms): 9 to 15 s each on 8 vCPUs (AMD EPYC).", "HSE06-D3(BJ) single point of a molecule in our DFT code, with a search for lower electronic states, 4 runs (2 to 5 atoms): 17 to 28 s each on 8 vCPUs (AMD EPYC).", "ωB97M-V single point of a molecule in our DFT code, with a search for lower electronic states, 4 runs (2 to 5 atoms): 60 to 99 s each on 8 vCPUs (AMD EPYC).", "HSE06-D3(BJ) single point of a molecule in our DFT code, with a search for lower electronic states, 2 runs (5 atoms): 11 to 12 s each on one H200.", "ωB97M-V single point of a molecule in our DFT code, with a search for lower electronic states (5 atoms): 15 s on one H200.", "ωB97M-V single point of a molecule in our DFT code, with a search for lower electronic states (5 atoms): 17 s on one H100."]}